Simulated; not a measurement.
{"formula": "SrAg2SiSe3S", "space_group": "P1", "property": "effective masses", "method": {"name": "r²SCAN+rVV10 without spin–orbit coupling or phonons, as the bare bands' conductivity masses, averaged over each edge's carriers at 300 K", "program": "The DFT code and BoltzTraP2 26.3.1"}, "notes": ["A carrier's mass is the harmonic mean over directions.", "The distance to the next band is the least at one k-point, among the states within 0.1 eV of the edge.", "Coordinates of k are in the reciprocal axes of the conventional cell.", "The remaining notes are on the crystal's structure and ground state.", "r²SCAN+rVV10 puts Cu's and Ag's filled d levels too high, so such a compound's gap is typically 0.6 to 1.1 eV too narrow, and can close."], "caution": "Some of these results are doubtful; see the notes after them.", "structure": {"cell": {"a": 6.233, "b": 6.305, "c": 6.322, "alpha": 104, "beta": 111.96, "gamma": 112.37}, "sites": [["Ag", "1a", 0, 0, 0], ["Ag", "1a", -0.0006, 0.4004, 0.3718], ["Sr", "1a", 0.4974, 0.1866, 0.6751], ["Si", "1a", 0.511, 0.6871, 0.1769], ["Se", "1a", 0.1223, 0.3383, 0.8258], ["Se", "1a", 0.4977, 0.0355, 0.1466], ["Se", "1a", 0.5112, 0.6632, 0.5309], ["S", "1a", 0.8655, 0.7065, 0.1944]], "relaxed_in": "r²SCAN+rVV10", "starting_structure": "a calculated one from the Open Quantum Materials Database"}, "values": {"electron_mass_mₑ": 0.24, "electron_masses_by_direction_mₑ": {"at 3° from [110]": 0.16, "at 4° from [101]": 0.26, "at 6° from [011]": 0.4}, "electron_density_of_states_mass_mₑ": 0.25, "effective_density_of_conduction_states_at_300_K_per_cm3": 3.2e+18, "conduction_bottom_at": "Γ", "distance_to_the_next_conduction_band_eV": 1.48, "hole_mass_mₑ": 0.37, "hole_masses_by_direction_mₑ": {"at 8° from [110]": 0.27, "at 11° from [101]": 0.35, "at 8° from [011]": 0.7}, "hole_density_of_states_mass_mₑ": 0.39, "effective_density_of_valence_states_at_300_K_per_cm3": 6.2e+18, "valence_top_at": "zone-boundary point k = (−0.5, 0.5, 0.5)", "distance_to_the_next_valence_band_eV": 1.68}, "ground_state": {"method": "r²SCAN+rVV10", "program": "dft", "energy_above_hull_meV_per_atom": 17, "magnetic_order": "none"}, "notes_on_the_results": {"notes": ["The gap of these bands, 0.65 eV, is well under HSE06's with spin–orbit coupling, 1.14, so a light band's mass is probably too light."], "on_the_method": {"known_error": "These bands' gap is far from HSE06's, which our tests don't cover, and a light band's mass can then be off by a factor of two or more."}}, "run_times": {"this_property": ["r²SCAN+rVV10 single point with band energies, 5 runs (8 atoms, 5×5×5 k-mesh): from 16 s (bands at 320 k-points) to 28 s (bands at 250 k-points) on 16 vCPUs (AMD EPYC), summing to 1.9 min.", "BoltzTraP2, band interpolation and Boltzmann transport (8 atoms, 2 bands, 626 irreducible k-points): 11 s on 4 vCPUs (AMD EPYC).", "Together these used 30 vCPU-minutes."]}}